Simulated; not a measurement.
{"formula": "RbCu2PuBr6", "space_group": "R-3", "property": "magnetic ground state among collinear orders", "method": {"name": "r²SCAN+rVV10", "program": "dft", "known_error": "On compounds of Ce, Yb and the actinides in our tests, it told rightly whether a magnet has a net moment or is an antiferromagnet in 29 of 41, and gave moments to 30 of 43 that have no magnetic order."}, "notes": ["The moments are spins alone, and a site's is that within a sphere whose radius is about 0.4 of its atom's shortest bond.", "The values with spin–orbit coupling rest on a further run, with no atom moved and the spins started along c. All the others leave it out. A small change in an actinide's spin doesn't show that the coupling matters little.", "r²SCAN binds monovalent Cu in halides too weakly against divalent Cu and the metal, by 0.3 to 0.5 eV for each Cu atom in our tests against measurement. So it makes the real CuCl, CuBr and CuI unstable, and halides with less Cu too stable.", "A partly filled 5f shell has several states in r²SCAN, and a calculation can end in one that is up to 0.1 eV per atom above the lowest, with another gap and another ranking of the magnetic orders.", "The moments on plutonium are the spins alone, without the orbital moment, which opposes the spin and is usually as large or larger. The real moments on plutonium, and their order, may be quite different, or they may vanish. With five 5f electrons plutonium's real moment is about 1 μB at most, and with six it is zero, so a larger spin here doesn't mean a larger real moment.", "r²SCAN puts the filled 5f levels of plutonium too high and the empty ones too low, so the real gap may be much wider than r²SCAN's, as it was by 1.5 to 2 eV in our tests of three dioxides."], "caution": "Some of these results are doubtful; see the notes after them.", "structure": {"cell": {"a": 7.035, "c": 24.559}, "sites": [["Rb", "3a", 0, 0, 0], ["Cu", "6c", 0, 0, 0.2262], ["Pu", "3b", 0, 0, 0.5], ["Br", "18f", 0.0013, 0.3378, 0.0974]], "relaxed_in": "r²SCAN+rVV10", "starting_structure": "a calculated one from the Alexandria database"}, "values": {"magnetic_order": "antiferromagnetic", "kind_of_order_is_decided_in_this_method": false, "net_moment_μB_per_formula_unit": 0.0, "site_moments_μB": {"Pu": [4.84, -4.84]}, "with_spin_orbit": {"sizes_of_spin_moments_μB": {"Pu": 4.67}}, "without_it_on_the_same_k_points": {"sizes_of_spin_moments_μB": {"Pu": 4.84}}, "list_of_orders": [{"order": "the ground state's order (spins opposed in 2/3 of the Pu–Pu pairs at 6.99 Å and 1/3 at 9.22 Å)", "energy_meV_per_magnetic_atom": -347}, {"order": "spins opposed in 2/3 of the Pu–Pu pairs at 6.99 Å and 2/3 at 9.22 Å", "energy_meV_per_magnetic_atom": -346}, {"order": "spins opposed in none of the Pu–Pu pairs at 6.99 Å and all at 9.22 Å", "energy_meV_per_magnetic_atom": -336}, {"order": "parallel spins", "energy_meV_per_magnetic_atom": 0}]}, "ground_state": {"method": "r²SCAN+rVV10", "program": "dft", "energy_above_hull_meV_per_atom": 101}, "notes_on_the_results": {"notes": ["By their coarse meshes of k-points, the list's energies can be several meV off.", "The magnetic order is undecided, since the states that were compared may fill their orbitals differently. The values are for the one that ends lowest. Spins are opposed in 2/3 of the Pu–Pu pairs at 7.03 Å and in 1/3 at 9.14 Å. The spins form alternating (101) layers, 5.9 Å apart. With its spins parallel, the net moment is 5.00 μB per formula unit, which counts the spin outside the spheres too.", "This is the lowest state, but for one that is told of below, found from four collinear starts. The list's distances and energies, per Pu, are from rougher runs with fewer k-points, on the structure relaxed from parallel spins. With the two compared states relaxed and with the full k-points, this state lies 17.7 meV per Pu below parallel spins.", "Started afresh as the opposed orders were, parallel spins lie at −346 meV per Pu too, with another filling of the orbitals. So the differences from parallel spins in the list aren't couplings of the spins, and the order is in doubt.", "An earlier run with moments ended about 32 meV per atom below the ground state that is given, in a state of the electrons that the final runs didn't find again. So the crystal's energy is probably too high by about that, and the differences between its magnetic orders are in doubt.", "In its magnetic order, a distortion strains the crystal by up to 0.4% and shifts atoms by up to 0.02 Å, which is averaged out in the structure that is given."]}}